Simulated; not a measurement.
{"formula": "CaPo", "space_group": "Fm-3m", "property": "refractive index and optical absorption", "method": {"name": "r²SCAN+rVV10 by independent particles, moved to HSE06's gap, without excitons, local fields, phonons or spin–orbit coupling", "program": "dft", "known_error": "In our tests on 54 crystals with direct gaps over 1.2 eV, it missed the refractive index measured below the gap by 3% on average, while Abbe numbers were about a quarter too high, and absorption near the edge was often only half the measured."}, "notes": ["The onsets share the error of HSE06's gap. We have no test against measurement on compounds of Po or At, and in our tests on 56 of Tl, Pb or Bi, HSE06 without spin–orbit coupling missed the measured gap by 0.5 eV on average, and was usually too wide.", "The remaining notes are on the crystal's structure and ground state.", "Nearly all the compounds of Po from which the hull is built are copies of like elements' compounds, so a missing competing phase is likelier than usual.", "Without spin–orbit coupling, the gap in r²SCAN+rVV10 of a compound of Pb, Bi or Po can be far wider than the real one, as it is in PbTe and Bi₂Te₃.", "With spin–orbit coupling a gap in r²SCAN+rVV10 is usually too narrow, so it needn't be nearer the real one than the gap without."], "caution": "Some of these results are doubtful; see the notes after them.", "structure": {"cell": {"a": 6.502}, "sites": [["Ca", "4a", 0, 0, 0], ["Po", "4b", 0.5, 0.5, 0.5]], "relaxed_in": "r²SCAN+rVV10", "starting_structure": "a calculated one from the Materials Cloud three-dimensional crystals database, as copied in the data set Massive Atomic Diversity"}, "values": {"refractive_index_at_long_wavelengths": 2.67, "electronic_permittivity": 7.13, "refractive_index_at_589_nm": 3.01, "abbe_number": null, "onset_of_direct_absorption_at_1_per_μm_eV": 2.54, "onset_above_band_gap_eV": 0.47, "onset_of_direct_absorption_at_10_per_μm_eV": 2.96, "direct_absorption_at_589_nm_per_μm": 0, "efficiency_of_an_ideal_solar_cell_0.5_μm_thick_by_direct_absorption_percent": 9.0}, "ground_state": {"method": "r²SCAN+rVV10", "program": "dft", "energy_above_hull_meV_per_atom": 0, "magnetic_order": "none"}, "notes_on_the_results": {"notes": ["Every transition is moved down by 0.01 eV, which makes the least direct gap 2.48 eV, as in HSE06. The band gap in HSE06 is 2.07 eV, and without phonons nothing is absorbed between the two.", "The transition across r²SCAN+rVV10's least direct gap, at Γ, is allowed: its Kane energy 2|p|²/m is 16.10 eV, as a mean over polarisations. That is summed over the 3 transitions within about 0.03 eV of the lowest.", "Up to 9 eV, the mean ε₂, smoothed, has peaks of 12 at 4.9 eV and 9.9 at 6.1 eV.", "The index rises by 0.4044 from 656 to 486 nm, for an Abbe number of 5.0, which doesn't count, since the crystal absorbs at or near those wavelengths.", "Sunlight (AM1.5G) offers 13.1 mA/cm² above the band gap of 2.07 eV, of which a film 500 nm thick on a mirror, with no reflection at its front, absorbs 5.6 by direct transitions. With only the radiative loss of a perfect absorber with that gap, a film's efficiency would be 9.0%. With so indirect a gap a real film also absorbs with a phonon's help, as silicon does, and could be far more efficient.", "Spin–orbit coupling, which is left out, narrows the least direct gap by 0.84 eV, and may move the onsets by as much. The absorption at 589 nm could then be much stronger. A solar cell's efficiency could be far from this one."]}, "run_times": {"this_property": ["HSE06 single point with band energies (2 atoms, 5×5×5 k-mesh, bands at 2 k-points): 12 s on 16 vCPUs (Intel Xeon).", "r²SCAN+rVV10 single point with independent-particle optics, 2 runs (2 atoms, 6×6×6 k-mesh): 5 s (1 k-point for the optics, 10 empty bands) and 10 s (18 empty bands) on 4 vCPUs (AMD EPYC).", "Together these used 4.2 vCPU-minutes."]}}